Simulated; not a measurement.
{"formula": "Sc3Ni8Sn", "space_group": "P3m1", "property": "Mössbauer parameters", "of": {"nucleus": "119Sn"}, "method": {"name": "r²SCAN", "program": "dft", "known_error": "In our tests its isomer shifts missed 27 measured ones by 0.12 mm/s on average, and its splittings were typically a quarter off, and too large for tin(II)."}, "notes": ["The parameters are for atoms at rest. Velocities are for the γ ray of 23.87 keV. The splitting has the sign of eQVzz, for the excited level's tabulated quadrupole moment Q of −132 mb (Stone, IAEA, INDC(NDS)-0833, 2021).", "The hyperfine field rests on the calculated magnetic order, leaves out its orbital and dipolar parts, and isn't given as a value. At Sb in Pd₂MnSb it was 15% too large (Phys. Rev. C 13, OSTI 7362589).", "The isomer shift is against CaSnO₃ or SnO₂, from the density at the nucleus by a straight line that is fitted to the measured shifts of 27 sites. How well it ranks similar crystals hasn't been tested.", "Spin–orbit coupling is left out, which can move the gradients at and beside Sn. In our tests it moved some heavy elements' by next to nothing, and Bi's in Bi₂Se₃ by over half.", "The gradients are those of the magnetic state, whose order, uneven filling of the orbitals or slight distortion can give a site a gradient or an asymmetry that the structure's symmetry forbids."], "caution": "The crystal's structure or ground state is in some doubt; see the notes after the results.", "values": {"sites": {"Sn": {"isomer_shift_mm_per_s": 1.54, "quadrupole_splitting_mm_per_s": 0.14, "Vzz_1e21_V_per_m2": -1.73, "asymmetry": 0, "Vzz_axis": "along c (towards a neighbouring Sc)", "contact_hyperfine_field_T": null}}}, "structure": {"cell": {"a": 4.854, "c": 7.894}, "sites": [["Sc", "1a", 0, 0, 0], ["Sc", "1a", 0, 0, 0.3782], ["Sc", "1b", "1/3", "2/3", 0.52], ["Ni", "1c", "2/3", "1/3", 0.4369], ["Ni", "1c", "2/3", "1/3", 0.9415], ["Ni", "3d", 0.499, 0.501, 0.1935], ["Ni", "3d", 0.8336, 0.1664, 0.6892], ["Sn", "1b", "1/3", "2/3", 0.8885]], "relaxed_in": "r²SCAN", "starting_structure": "a calculated one from the Alexandria database"}, "ground_state": {"method": "r²SCAN", "program": "dft", "energy_above_hull_meV_per_atom": 23, "magnetic_order": "antiferromagnetic", "kind_of_order_is_decided_in_this_method": false}, "notes_on_the_results": {"notes": ["At Sn the calculation gives a contact hyperfine field of size 5.2 T.", "By Löwdin's projections, Sn's valence shell holds 1.45 s and 3.24 p electrons, of which the p orbital along the axis of Vzz holds 1.08 electrons, and the two across it 1.08 each on average. These counts move charge from anions to cations, so they compare only between sites with like neighbours, and to about 0.03 electron. In our tests an imbalance of under 0.2 electron followed the gradient poorly. In a few test crystals an s electron was worth about +3.6 mm/s of shift, and a p electron −0.4.", "The remaining notes are on the crystal's structure and ground state.", "Another structure of this formula, one from Alexandria in space group R3m, lies 12 meV per atom below the crystal.", "The magnetic order is undecided, since the lowest states are too close to rank with confidence. DFT often gives a metal weak moments that the real one lacks, so this one's may not be real."]}, "run_times": {"this_property": ["r²SCAN single point with electric field gradients, 2 runs (24 atoms, spin-polarised): 3.8 min (400 k-points) and 4.6 min (676 k-points) on 16 vCPUs (Intel Xeon).", "r²SCAN single point (24 atoms, 400 k-points, spin-polarised): 3.8 min on 16 vCPUs (Intel Xeon).", "Together these used 3.3 vCPU-hours."]}}